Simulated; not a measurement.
{"formula": "SrIn", "space_group": "Fdd2", "property": "vacancy", "of": {"defect": "In vacancy", "site": ["In", "16b", 0.1193, 0.2129, 0.962], "charge": 0}, "method": {"name": "r²SCAN supercell, relaxed in a fixed cell", "program": "dft", "known_error": "In 25 pure metals the vacancy's energy was 0.3 eV from the measured one on average and up to 1.1 eV off; no alloy or metallic compound was checked, and of magnetic compounds only two oxides, whose O vacancies were 0.3 and 0.9 eV too high."}, "notes": ["It is in a supercell of 48 atoms that repeats every 10.1 Å.", "Its cell was run without spin, so no moment was looked for.", "In the compound the chemical potential of In is at most its element's, and wherever it is lower, the vacancy costs less by as much.", "An element's sites are numbered in the order in which the structure lists them."], "caution": "The crystal's structure or ground state is in some doubt; see the notes after the results.", "structure": {"cell": {"a": 10.087, "b": 25.97, "c": 8.411}, "sites": [["Sr", "16b", 0.101, 0.0701, 0], ["Sr", "16b", 0.1047, 0.3266, 0.7647], ["In", "16b", 0.1193, 0.2129, 0.962], ["In", "16b", 0.1247, 0.4648, 0.8014]], "relaxed_in": "r²SCAN", "starting_structure": "a calculated one from the Materials Project"}, "values": {"formation_energy_with_its_atom_put_in_its_element_eV": 1.7, "the_same_with_no_atom_moved_eV": 1.94, "element_as": "tetragonal In (space group I4/mmm)", "change_of_net_moment_muB": null}, "ground_state": {"method": "r²SCAN", "program": "dft", "energy_above_hull_meV_per_atom": 0, "magnetic_order": "none"}, "notes_on_the_results": {"notes": ["Of the sites that DFT relaxed, the cheapest is In1.", "Relaxing moves the nearest atoms: 3 In by 0.07 to 0.30 Å outwards; 7 Sr by between 0.30 Å inwards and 0.23 Å outwards.", "A learned potential (PET-OMat) gave DFT its first guesses, and found no other low minimum by pushing the atoms around this vacancy. From the undistorted crystal, DFT reached the same energy. Also relaxed: In2, 0.16 eV higher (its largest move is Sr's 0.33 Å). That comparison is only on the relaxation's coarser k-points.", "The remaining notes are on the crystal's structure and ground state.", "The ground state's bands, in r²SCAN, touch or overlap only slightly, and that functional can close a real gap."]}, "run_times": {"this_property": ["The learned potential PET-OMat, relaxations of a supercell with a vacancy (47 atoms, 2 defect positions): 27 s on 16 vCPUs (AMD EPYC).", "r²SCAN relaxation in a fixed cell, 5 runs (3×3×3 k-mesh): from 1.9 min (48 atoms, 4 steps) to 4.1 min (47 atoms, 5 steps) on 16 vCPUs (Intel Xeon), summing to 17 min.", "r²SCAN single point, 4 runs: from 39 s (16 atoms, 288 k-points) to 5.0 min (47 atoms, 96 k-points) on 16 vCPUs (Intel Xeon), summing to 9.4 min.", "r²SCAN single point (16 atoms, 81 k-points): 42 s on 4 vCPUs (Intel Xeon).", "Together these used 7.1 vCPU-hours.", "Its runs, timed or not, include those on the perfect crystal, but not any shared ones behind its element's energy."]}}